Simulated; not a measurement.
{"formula": "Li2CdGeBr6", "space_group": "R3", "property": "orbital make-up of the electronic states", "method": {"name": "r²SCAN+rVV10, with Löwdin's projections of the states", "program": "our DFT code", "known_error": "In our tests on 61 crystals, our DFT code and VASP agreed within 0.05 eV on a centre and 1 point on a share nine times in ten, but another choice of orbitals often changes a share by 10 to 60% of itself, and typically moves a centre by 0.1 eV, or by 0.3 for an early metal's d and 0.7 for a metal's p."}, "notes": ["Our DFT code projects the states on free atoms' orbitals, made orthogonal by Löwdin's method, and our own script averages over energy, so counts and shares are approximate.", "A shell's centre is the mean energy of the middle 80% of its filled states, over all its element's atoms, and its marks are the means around their 10% and 90% points. Its count includes its share of the bonds, so a formally empty shell has one too.", "In our tests against measurement (in arXiv:1505.05245 and arXiv:2007.11150), r²SCAN put the d states of Zn and Cd 1.6 to 3.2 eV too high.", "Energies are from the valence-band top, and states are counted down to −17 eV. A shell may have gaps between its marks, so its centre is a mean and needn't be a level. Weight in a distant band can pull a mark far out, and the centre too.", "The shares of the highest filled and the lowest empty state are means over any states that are degenerate with them. Those within 0.3 eV can differ, since a flatter band nearby can outweigh that state.", "These states are calculated without spin–orbit coupling, which would split Br 4p.", "The remaining notes are on the crystal's structure and ground state.", "The gap of a halide in r²SCAN+rVV10 is typically 25 to 35% too narrow, by our tests."], "caution": "Some of these results are doubtful; see the notes after them.", "structure": {"cell": {"a": 6.845, "c": 18.909}, "sites": [["Li", "3a", 0, 0, 0], ["Li", "3a", 0, 0, 0.4999], ["Cd", "3a", 0, 0, 0.1906], ["Ge", "3a", 0, 0, 0.6892], ["Br", "9b", 0.0121, 0.3246, 0.5925], ["Br", "9b", 0.0123, 0.6908, 0.0936]], "relaxed_in": "r²SCAN+rVV10", "starting_structure": "a calculated one from the Alexandria database"}, "values": {"filled_shells": {"Cd 4d": {"electrons_per_atom": 10.0, "centre_eV": -7.79, "lower_mark_eV": -7.9, "upper_mark_eV": -7.6}, "Ge 4s": {"electrons_per_atom": 2.0, "centre_eV": -5.93, "lower_mark_eV": -8.9, "upper_mark_eV": -0.1}, "Ge 4p": {"electrons_per_atom": 1.6, "centre_eV": null, "lower_mark_eV": null, "upper_mark_eV": -2.0}, "Br 4p": {"electrons_per_atom": 5.5, "centre_eV": -2.06, "lower_mark_eV": -3.8, "upper_mark_eV": -0.9}}, "shares_within_0.3_eV_of_the_valence_band_top_percent": {"Br 4p": 76, "Ge 4s": 21, "Cd 4d": 1, "the rest": 2}, "shares_within_0.3_eV_of_the_conduction_band_bottom_percent": {"Ge 4p": 33, "Br 4p": 21, "the rest": 47}, "shares_of_the_highest_filled_state_percent": {"Br 4p": 76, "Ge 4s": 22, "Cd 4d": 1, "the rest": 1}, "shares_of_the_lowest_empty_state_percent": {"Ge 4p": 34, "Br 4p": 20, "the rest": 46}}, "ground_state": {"method": "r²SCAN+rVV10", "program": "our DFT code", "energy_above_hull_meV_per_atom": 33, "magnetic_order": "none"}, "notes_on_the_results": {"notes": ["Part of Ge 4p lies far down, among the s bands, which pull its lower mark down to −13.9 eV, and can pull its centre too, which comes out at −4.25 eV, so neither is given as a value.", "The rest of the states lies in shells that aren't named, such as most elements' outer s, or in no orbital, as between the atoms. At the conduction-band bottom it is so large that the named shells are a poor description. Most metals' empty p shells aren't projected on, so their neighbours' counts and shares take in part of that weight."]}, "run_times": {"this_property": ["Our DFT code, r²SCAN+rVV10 single point with density of states (10 atoms, 5×5×5 k-mesh, 10×10×10 k-mesh for the density of states): 43 s on 16 vCPUs (Intel Xeon)."]}}